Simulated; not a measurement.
{"formula": "Mg4MnTe4Se", "space_group": "I-4", "property": "refractive index and optical absorption", "method": {"name": "r²SCAN+rVV10 by independent particles, moved to HSE06's gap, without excitons, local fields, phonons or spin–orbit coupling", "program": "dft", "known_error": "We have no test on magnets, and in our tests on 54 other crystals with direct gaps over 1.2 eV, it missed the refractive index measured below the gap by 3% on average."}, "notes": ["In a magnet one shift for all transitions is crude, and those within an ion's own shell, which colour many such crystals, are missing. If p, d or f levels of Te form a band edge, spin–orbit coupling mixes them, which can brighten a weak or forbidden transition, though not one that parity forbids.", "Spin–orbit coupling, which is left out, narrows the band gap by an estimated 0.19 eV, and may move the onsets by as much.", "The onsets share the error of HSE06's gap. In our tests on eight chalcogenides of divalent manganese, HSE06 missed the measured gap by 0.3 eV on average, and was about 1 eV too narrow in the one oxide.", "The remaining notes are on the crystal's structure and ground state.", "Without a U, the gap in r²SCAN+rVV10 of a compound with moments on an open d shell can be several times too narrow.", "With spin–orbit coupling a gap in r²SCAN+rVV10 is usually too narrow, so it needn't be nearer the real one than the gap without.", "r²SCAN+rVV10 can choose the wrong magnetic order, or give one to a crystal that really has none."], "caution": "The crystal's structure or ground state is in some doubt; see the notes after the results.", "structure": {"cell": {"a": 9.968, "c": 6.315}, "sites": [["Mg", "8g", 0.0946, 0.3089, 0.4828], ["Mn", "2a", 0, 0, 0], ["Te", "8g", 0.0989, 0.7985, 0.7536], ["Se", "2c", 0, 0.5, 0.25]], "relaxed_in": "r²SCAN+rVV10", "starting_structure": "a calculated one, made by putting other elements into a structure from the Materials Project or the Crystallography Open Database and relaxing it with the learned potential PET-OMat"}, "values": {"refractive_index_at_long_wavelengths": 2.26, "electronic_permittivity": 5.12, "refractive_index_at_589_nm": 2.39, "birefringence_at_long_wavelengths": 0.002, "birefringence_at_589_nm": 0.004, "abbe_number": 13, "onset_of_direct_absorption_at_1_per_μm_eV": 3.33, "onset_above_band_gap_eV": 0.13, "onset_of_direct_absorption_at_10_per_μm_eV": 4.08, "direct_absorption_at_589_nm_per_μm": 0, "efficiency_of_an_ideal_solar_cell_0.5_μm_thick_by_direct_absorption_percent": 2.3}, "ground_state": {"method": "r²SCAN+rVV10", "program": "dft", "energy_above_hull_meV_per_atom": 21, "magnetic_order": "antiferromagnetic"}, "notes_on_the_results": {"notes": ["Every transition is moved up by 0.56 eV, which makes the least direct gap 3.20 eV, as in HSE06. That is also its band gap.", "The transition across r²SCAN+rVV10's least direct gap is weak: its Kane energy 2|p|²/m is 0.11 eV, as a mean over polarisations (0.16 across c and 0.00 along c). That is summed over the 2 transitions within about 0.03 eV of the lowest. The first transition at that point whose mean Kane energy is 1 eV or more lies 0.22 eV higher.", "The polarisations' onsets lie close together: their spread, from where one reaches 1 per μm to where all do, is 0.07 eV.", "Up to 10 eV, the mean ε₂, smoothed, has peaks of 1.1 at 3.6 eV and 11 at 5.9 eV.", "Sunlight (AM1.5G) offers 1.1 mA/cm² above the band gap of 3.20 eV, of which a film 500 nm thick on a mirror, with no reflection at its front, absorbs 0.9. With only the radiative loss of a perfect absorber with that gap, a film's efficiency would be 2.3%.", "The remaining notes are on the crystal's structure and ground state.", "The ground state's band edges weren't searched for again with spin–orbit coupling, so its gap with that may be too wide."]}, "run_times": {"this_property": ["HSE06 single point with band energies (20 atoms, 16 k-points, bands at 1 k-point, spin-polarised): 68 s on 32 vCPUs (AMD EPYC).", "r²SCAN+rVV10 single point with independent-particle optics, 2 runs (20 atoms, 80 k-points, spin-polarised): 89 s (1 k-point for the optics, 55 empty bands) and 48 min (119 empty bands) on 16 vCPUs (AMD EPYC).", "Together these used 14 vCPU-hours."]}}